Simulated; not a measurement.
{"formula": "WFe2Pt3", "space_group": "P4/mmm", "property": "magnetic ground state among collinear orders", "method": {"name": "r²SCAN", "program": "dft", "known_error": "On metals of V to Ni other than oxides and halides in our tests, it told rightly whether a magnet has a net moment or is an antiferromagnet in 82 of 96, made strong magnets' net moments 14% too large on average, and gave moments to 13 of 22 that have no magnetic order. Its competing phases and elements may have used any of our builds. Put on one zero, their energies agreed within 0.13 meV per atom in nine of ten, but about one magnetic run in fifty ended in another state."}, "notes": ["The moments are spins alone, and a site's is that within a sphere whose radius is about 0.4 of its atom's shortest bond.", "A label such as Pt2 counts that element's sites, in the structure's order.", "The values with spin–orbit coupling rest on a further run, with no atom moved and the spins started along c. All the others leave it out.", "r²SCAN puts the magnetic metals Cr, Fe and Co too low in energy beside many of their compounds, so one that has been made can seem unstable, most of all where that element is among its competing phases.", "Plain r²SCAN's moments in the antiferromagnetic metals that we tested were about right where the measured ones are large, but 1 to 2 μB too high where those are about 2 μB or less. Plain r²SCAN also gives moments, small or large, to many metals that have no magnetic order."], "caution": "Some of these results are doubtful; see the notes after them.", "values": {"magnetic_order": "antiferromagnetic", "kind_of_order_is_decided_in_this_method": true, "net_moment_μB_per_formula_unit": 0.0, "site_moments_μB": {"Fe": [3.3, -3.3], "Pt2": [0.2, -0.2]}, "with_spin_orbit": {"sizes_of_spin_moments_μB": {"Fe": 3.29, "Pt": {"from": 0.0, "to": 0.2}}}, "without_it_on_the_same_k_points": {"sizes_of_spin_moments_μB": {"Fe": 3.3, "Pt": {"from": 0.0, "to": 0.2}}}, "list_of_orders": [{"order": "spins opposed in none of the Fe–Fe pairs at 2.73 Å, all at 3.71 Å and all at 7.84 Å", "energy_meV_per_magnetic_atom": -7.2}, {"order": "the ground state's order (spins opposed in none of the Fe–Fe pairs at 2.73 Å, all at 3.71 Å and none at 7.84 Å)", "energy_meV_per_magnetic_atom": -6.5}, {"order": "spins opposed in none of the Fe–Fe pairs at 2.73 Å, none at 3.71 Å and all at 7.84 Å", "energy_meV_per_magnetic_atom": -2.9}, {"order": "parallel spins", "energy_meV_per_magnetic_atom": 0}, {"order": "spins opposed in all of the Fe–Fe pairs at 2.73 Å, all at 3.71 Å and all at 7.84 Å", "energy_meV_per_magnetic_atom": 185}]}, "structure": {"cell": {"a": 2.734, "c": 11.526}, "sites": [["W", "1a", 0, 0, 0], ["Fe", "2g", 0, 0, 0.3392], ["Pt", "1d", 0.5, 0.5, 0.5], ["Pt", "2h", 0.5, 0.5, 0.1733]], "relaxed_in": "r²SCAN", "starting_structure": "a calculated one from the Alexandria database"}, "ground_state": {"method": "r²SCAN", "program": "dft", "energy_above_hull_meV_per_atom": 17}, "notes_on_the_results": {"notes": ["By their coarse meshes of k-points, the list's energies can be several meV off.", "Spins are parallel out to 2.73 Å, and opposed in all of the Fe–Fe pairs at 3.71 Å and in none at 3.87 Å. The spins form (001) layers 3.7 to 7.8 Å apart, two up and two down.", "This is the lowest state found from 16 collinear starts. The list's distances and energies, per Fe, are from rougher runs with fewer k-points, on the structure relaxed from parallel spins. With the two compared states relaxed and with the full k-points, this state lies 8.3 meV per Fe below parallel spins. The order that is lowest in the list has no final run to set against this one, so the pattern of the opposed spins is in doubt. The list leaves out further states, from +88 up."]}}